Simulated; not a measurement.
{"formula": "La2VN3", "space_group": "Immm", "property": "orbital make-up of the electronic states", "method": {"name": "r²SCAN, with Löwdin's projections of the states", "program": "our DFT code", "known_error": "In our tests on 61 crystals, our DFT code and VASP agreed within 0.05 eV on a centre and 1 point on a share nine times in ten, but another choice of orbitals often changes a share by 10 to 60% of itself, and typically moves a centre by 0.1 eV, or by 0.3 for an early metal's d and 0.7 for a metal's p."}, "notes": ["Our DFT code projects the states on free atoms' orbitals, made orthogonal by Löwdin's method, and our own script averages over energy, so counts and shares are approximate.", "A shell's centre is the mean energy of the middle 80% of its filled states, over all its element's atoms, and its marks are the means around their 10% and 90% points. Its count includes its share of the bonds, so a formally empty shell has one too.", "What a shell has below the lowest energy that is counted, as in the 2s bands of N, O and F, is left out, so its count can be short.", "Energies are from the Fermi level, and states are counted down to −12 eV. A shell may have gaps between its marks, so its centre is a mean and needn't be a level. Weight in a distant band can pull a mark far out, and the centre too.", "Densities of states are of both spins, and are converged to about 5%, except beside narrow peaks and in dips. Those at the Fermi level are averaged over about 0.1 eV, so beside a steep edge they take in its tail.", "The rest of the states lies in shells that aren't named, such as most elements' outer s, or in no orbital, as between the atoms. Most metals' empty p shells aren't projected on, so their neighbours' counts and shares take in part of that weight.", "The d shell of La is wide enough to take in part of the neighbours' states, so its weight in the filled states and at the Fermi level can be too high.", "The f shell of La is empty in the free atom, so its count is mixed in from other states, and its weight in the filled states and at the Fermi level depends much on the projection.", "The remaining notes are on the crystal's structure and ground state.", "r²SCAN can give a metal moments that are too large, or that the real one lacks, and can choose the wrong order."], "caution": "The crystal's structure or ground state is in some doubt; see the notes after the results.", "structure": {"cell": {"a": 3.634, "b": 3.921, "c": 12.886}, "sites": [["La", "4i", 0, 0, 0.3548], ["V", "2a", 0, 0, 0], ["N", "2d", 0.5, 0, 0.5], ["N", "4i", 0, 0, 0.1524]], "relaxed_in": "r²SCAN", "starting_structure": "a calculated one, made by putting other elements into a structure from the Materials Project or the Crystallography Open Database and relaxing it with the learned potential PET-OMat"}, "values": {"filled_shells": {"La 5d": {"electrons_per_atom": 1.5, "centre_eV": -2.76, "lower_mark_eV": -4.3, "upper_mark_eV": -1.0}, "La 4f": {"electrons_per_atom": 0.2, "centre_eV": -2.09, "lower_mark_eV": -3.9, "upper_mark_eV": -0.8}, "V 3d": {"electrons_per_atom": 3.2, "centre_eV": -2.66, "lower_mark_eV": -4.5, "upper_mark_eV": -0.6}, "N 2p": {"electrons_per_atom": 4.0, "centre_eV": -2.88, "lower_mark_eV": -4.4, "upper_mark_eV": -1.3}}, "states_at_the_fermi_level_per_eV_per_atom": 0.14, "mean_states_per_eV_per_atom_in_ranges_from_the_fermi_level": {"−1.5 to 0 eV": 0.39, "−0.3 to 0 eV": 0.15, "0 to 0.3 eV": 0.091, "0 to 1.5 eV": 0.52}, "shares_at_the_fermi_level_percent": {"La 5d": 37, "V 3d": 33, "N 2p": 15, "La 4f": 6, "the rest": 9}, "states_at_the_fermi_level_per_eV_per_atom_of_its_element": {"La 5d": 0.15, "La 4f": 0.025, "V 3d": 0.28, "N 2p": 0.041}}, "ground_state": {"method": "r²SCAN", "program": "our DFT code", "energy_above_hull_meV_per_atom": 62, "magnetic_order": "antiferromagnetic"}, "notes_on_the_results": {"notes": ["Within 1.5 eV of the Fermi level the density of states, per eV and atom and averaged over about 0.1 eV, is highest (0.96) at the lower end of that range. Within 1.5 eV of the Fermi level it is lowest (0.079) at +0.20 eV.", "The remaining notes are on the crystal's structure and ground state.", "The crystal lies 62 meV per atom above another structure of this formula, one built by analogy with a form of Sr₂VN₃, in space group C2/c.", "The ground state's bands, in r²SCAN, touch or overlap only slightly, and that functional can close a real gap."]}, "run_times": {"this_property": ["Our DFT code, r²SCAN single point with density of states (12 atoms, 500 k-points, 3,240-point k-mesh for the density of states, spin-polarised): 2.5 min on 16 vCPUs (Intel Xeon)."]}}